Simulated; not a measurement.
{"formula": "Ca2AgO3", "space_group": "C2/m", "property": "relaxed structure and formation energy", "method": {"name": "r²SCAN", "program": "dft", "known_error": "On oxides and halides in our tests, it missed measured formation enthalpies by 0.07 eV per atom and volumes by 1% on average. Its competing phases and elements may have used any of our builds. Put on one zero, their energies agreed within 0.13 meV per atom in nine of ten, but about one magnetic run in fifty ended in another state."}, "notes": ["The hull is built from a list of measured and predicted phases of these elements, in the same method. Most of those were relaxed by a learned potential and then loosely by DFT, which in a few left the potential's cell as it was.", "In our tests the cohesive energies of 22 transition metals missed by 0.4 eV per atom on average, and a compound carries its elements' errors in proportion.", "A label such as O1 counts that element's sites, in the structure's order.", "The formation energy is relative to fcc Ag, fcc Ca and O₂ molecules.", "Its gap is called direct or indirect in the zone of the magnetic cell, which is twice as large as the crystal's primitive cell and folds its bands.", "r²SCAN can choose the wrong magnetic order, or give one to a crystal that really has none."], "caution": "Some of these results are doubtful; see the notes after them.", "structure": {"cell": {"a": 10.363, "b": 4.633, "c": 3.444, "beta": 102.18}, "sites": [["Ag", "2a", 0, 0, 0], ["Ca", "4i", 0.3346, 0, 0.3451], ["O", "2b", 0, 0.5, 0], ["O", "4i", 0.1743, 0, 0.746]], "relaxed_in": "r²SCAN", "before_relaxation": {"source": "a calculated one from the Alexandria database", "space_group": "C2/m", "cell": {"a": 10.466, "b": 4.698, "c": 3.489, "beta": 101.88}, "sites": [["Ag", "2a", 0, 0, 0], ["Ca", "4i", 0.3344, 0, 0.3403], ["O", "2b", 0, 0.5, 0], ["O", "4i", 0.1757, 0, 0.7455]]}}, "values": {"formation_energy_eV_per_atom": -2.191, "energy_above_hull_meV_per_atom": 39, "cohesive_energy_eV_per_atom": 4.78, "band_gap_eV": 0.23, "gap_is_direct": false, "least_direct_gap_eV": 0.37, "density_g_per_cm3": 4.85, "volume_Å3_per_atom": 13.47, "magnetic_order": "antiferromagnetic", "kind_of_order_is_decided_in_this_method": true, "net_moment_μB_per_formula_unit": 0.0, "dimensions_of_bonding": 3, "is_polar": false, "nearest_neighbours_Å": {"Ag–O": 2.17, "Ca–O": 2.28}, "neighbours": {"Ag": "6 O (2 at 2.17, 2 at 2.32 and 2 at 2.81 Å) [AgO₆ octahedron, uneven bonds, angles 87 to 93°]", "Ca": "6 O at 2.28 to 2.53 Å [CaO₆ octahedron, uneven bonds, angles 83 to 97°]", "O1": "4 Ca (2 at 2.28 and 2 at 2.53 Å) and 2 Ag at 2.32 Å", "O2": "2 Ag at 2.17 and 2.81 Å and 4 Ca (2 at 2.34, 1 at 2.36 and 1 at 2.37 Å)"}, "shortest_distances_of_other_pairs_Å": {"Ca–Ca": 3.22, "Ag–Ca": 3.25, "Ag–Ag": 3.44}, "lowest_mixture_of_other_formulas": [{"formula": "CaAgO2", "space_group": "C2/m", "share_of_atoms": 0.667, "formation_energy_eV_per_atom": -1.736, "structure_is_by_analogy": true}, {"formula": "CaO", "space_group": "Fm-3m", "share_of_atoms": 0.333, "formation_energy_eV_per_atom": -3.219, "structure_is_from": "the Materials Project"}], "energy_above_that_mixture_meV_per_atom": 39}, "notes_on_the_results": {"notes": ["A learned potential took the relaxation's first steps, and DFT finished it. Its relaxation looked for no distortion of lower symmetry, except any that an order of spins or orbitals brings. A separate calculation of its harmonic phonons, in the same method, gave an imaginary mode. That may mean that the crystal would distort at 0 K, but in a metal or a magnet it can also be only an error of that calculation. These values are for the structure as given.", "Through its 6 O, Ag shares edges with 2 Ag and 10 Ca, and corners with 2 Ag (Ag–O–Ag 180°) and 4 Ca. Through its 6 O, Ca shares edges with 5 Ag and 7 Ca, and corners with 2 Ag and 4 Ca (Ca–O–Ca 165 to 180°).", "Learned potentials relaxed some other structures of this formula and put them higher, and DFT didn't calculate them, so one may still be lower. The nearest is in space group Immm, and is estimated to lie about 55 meV per atom higher.", "The relaxed crystal is itself among the listed phases, one from Alexandria.", "In r²SCAN, a gap as narrow as this crystal's is often half the real one, or less."]}, "run_times": {"relaxation_and_ground_state": ["The learned potential PET-MAD, first guess at the structure, which DFT may not use (6 atoms): 17 s on 4 vCPUs (AMD EPYC).", "r²SCAN single point, 12 runs: from 5 s (6 atoms, 324 k-points, light settings) to 19 s (6 atoms, 1,125 k-points) on 4 vCPUs (AMD EPYC), summing to 2.0 min.", "r²SCAN single point, 5 runs (spin-polarised): from 7 s (12 atoms, 162 k-points, light settings) to 26 s (12 atoms, 576 k-points) on 16 vCPUs (AMD EPYC), summing to 70 s.", "r²SCAN relaxation, 3 runs: from 7 s (6 atoms, 540 k-points, 6 steps) to 46 s (12 atoms, 576 k-points, spin-polarised, 5 steps) on 16 vCPUs (AMD EPYC), summing to 64 s.", "r²SCAN single point with band energies, 2 runs (12 atoms, 576 k-points, spin-polarised): 30 s (bands at 136 k-points) and 53 s (bands at 436 k-points) on 16 vCPUs (AMD EPYC).", "Together these used 67 vCPU-minutes."]}}